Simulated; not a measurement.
{"formula": "Y6TeO12", "space_group": "R-3", "property": "point defect", "of": {"defect": "N on O's site", "site": ["O", "18f", 0.0408, 0.185, 0.8888]}, "method": {"name": "HSE06 supercell at one k-point, with the atoms held where r²SCAN left them after a search in PBEsol, and corrected for its size", "program": "VASP 6.6.1, with our DFT code for the band gap and the permittivities, and pydefect 0.10.1 for the correction", "known_error": "Only two deep acceptors' levels were checked, which were 0.06 and 0.13 eV deeper than measured."}, "notes": ["Charges from +1 to −1 were calculated, in a supercell of 76 atoms whose images lie 9.8 Å apart. There, at one mean-value k-point, away from Γ, VASP relaxed eleven defect structures with PBEsol, and then, with r²SCAN, the best at each charge that the defect held. A relaxation stops, often at its first step in the second functional, once it is predicted to gain under 4 meV more in the first or 8 meV in the second, and that gain is counted. One that runs out of steps may have up to 50 meV left. The size correction (after Kumagai and Oba) uses a static permittivity of 13.5 to 14.3 by axis. Of two sites it is on the one that is lowest at a charge of −1, by 1.17 eV in PBEsol. Its other charges were started only there, and on another site its levels may differ.", "VASP then ran HSE06 on three of the defect's structures and on the perfect cell, with the atoms held. Those are the states that were stable in r²SCAN or might become so, and the hybrid hasn't tested any other charge. The valence-band top is the perfect cell's highest level, moved by r²SCAN's step from its k-point to the true top, and the gap of 4.7 eV is HSE06's by our DFT code. These values leave out spin–orbit coupling, which hardly changes the ground state's gap.", "Each charge's spin was chosen at a k-point that splits degenerate levels, and in PBEsol unless another came close there, so a higher one may be the true one. Only the nearest neighbours are listed, so longer bonds may be left out.", "The remaining notes are on the crystal's structure and ground state.", "The gap in r²SCAN is typically 20 to 30% too narrow, by our tests."], "caution": "Some of these results are doubtful; see the notes after them.", "structure": {"cell": {"a": 9.784, "c": 9.333}, "sites": [["Y", "18f", 0.0415, 0.2532, 0.6441], ["Te", "3a", 0, 0, 0], ["O", "18f", 0.0318, 0.2241, 0.4011], ["O", "18f", 0.0408, 0.185, 0.8888]], "relaxed_in": "r²SCAN", "starting_structure": "a calculated one from the Materials Project"}, "values": {"host_band_gap_eV": 4.75, "stable_charges": [1, 0, -1], "transition_levels": [{"charges": "+1/0", "above_valence_band_eV": 1.04, "below_conduction_band_eV": 3.71}, {"charges": "0/-1", "above_valence_band_eV": 2.01, "below_conduction_band_eV": 2.74}]}, "ground_state": {"method": "r²SCAN", "program": "our DFT code", "energy_above_hull_meV_per_atom": 0, "magnetic_order": "none"}, "notes_on_the_results": {"notes": ["As the Fermi level rises through the gap, the defect's charge goes from +1 to 0, then −1. (+1/0) lies 1.04 eV above the valence-band top and 3.71 eV below the conduction-band bottom. (0/−1) lies 2.01 eV above the valence-band top and 2.74 eV below the conduction-band bottom.", "Counting from the valence-band top, the study from r²SCAN's energies, in the same gap, has (+1/0) at 1.10 eV; (0/−1) at 2.05 eV.", "At a charge of −1, it has 1 Te at 1.93 Å and 3 Y at 2.33 to 2.51 Å, where O had 1 Te at 1.95 Å and 3 Y at 2.38 to 2.66 Å. At a charge of 0, with one unpaired electron and 76% of the atoms' spin on one N, it has 1 Te at 1.98 Å and 3 Y at 2.38 to 2.76 Å, where O had 1 Te at 1.95 Å and 3 Y at 2.38 to 2.66 Å. At a charge of +1, with two unpaired electrons and 75% of the atoms' spin on one N, it has 1 Te at 2.04 Å and 3 Y at 2.53 to 2.83 Å, where O had 1 Te at 1.95 Å and 3 Y at 2.38 to 2.66 Å.", "HSE06 often makes so wide a gap too narrow, by a few tenths of an eV or, in the widest, by over 2 eV, so levels may lie further from one edge or both than is given, and one just inside the true gap may be missed."]}, "run_times": {"this_property": ["Our DFT code, r²SCAN single point (19 atoms, 54 k-points): 10 s on 4 vCPUs (AMD EPYC).", "Our DFT code, HSE06 single point with band energies (19 atoms, 3×3×3 k-mesh, bands at 1 k-point): 40 s on 16 vCPUs (AMD EPYC).", "Our DFT code, r²SCAN single point with band energies (19 atoms, 100 k-points, bands at 4 k-points): 16 s on 4 vCPUs (AMD EPYC).", "Our DFT code, r²SCAN DFPT Γ-point phonons, permittivity and Born charges with their ground state (19 atoms, 54 k-points, further k-points of its own for the field's response): 41 s on 16 vCPUs (AMD EPYC).", "pydefect, finite-size charge corrections, 13 runs: 2 to 4 s each on 4 vCPUs (AMD EPYC), summing to 33 s.", "Its runs, timed or not, include those on the perfect crystal, and the semilocal search for the defect's structures."]}}